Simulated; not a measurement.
{"formula": "BaSrAm2O6", "space_group": "P2_1/m", "property": "relaxed structure and formation energy", "method": {"name": "r²SCAN", "program": "dft", "known_error": "On compounds of Pa to Cm in our tests, with or without rVV10, it missed over 50 measured formation enthalpies by 0.07 to 0.08 eV per atom and 147 volumes by 2.2% on average."}, "notes": ["DFT took every step of the relaxation. No distortion of lower symmetry was looked for, except any that an order of spins or orbitals brings, so the crystal may be unstable against one.", "The values with spin–orbit coupling rest on a further run, with no atom moved and the spins started along c. All the others leave it out. With Pa to Cm we haven't tested the coupling's effect on the formation energy against measurement, and it can differ much between functionals and between programs.", "The hull is built from a list of measured and predicted phases of these elements, in the same method. Most of those were relaxed by a learned potential and then loosely by DFT, which in a few left the potential's cell as it was.", "In our tests the cohesive energies of Th to Cm missed by up to 1 eV per atom.", "The density takes Am's mass number as 243.", "A label such as Am1 counts that element's sites, in the structure's order.", "Rough estimates, from structures that learned potentials relaxed, put some other structures of this formula higher, and DFT didn't calculate them.", "Nearly all the compounds of Am from which the hull is built are copies of like elements' compounds, so a missing competing phase is likelier than usual.", "A partly filled 5f shell has several states in r²SCAN, and a calculation can end in one that is up to 0.1 eV per atom above the lowest, with another gap and another ranking of the magnetic orders. In our tests against measurement, r²SCAN bound trivalent americium too weakly, by about 0.8 eV for each Am atom, and tetravalent by 0.4. So it can make americium divalent where it really isn't.", "The moments on americium are the spins alone, without the orbital moment, which opposes the spin and is usually as large or larger. The real moments on americium, and their order, may be quite different, or they may vanish.", "Americium has no stable isotope, so this crystal is radioactive.", "r²SCAN can choose the wrong magnetic order, or give one to a crystal that really has none."], "values": {"formation_energy_eV_per_atom": -3.069, "energy_above_hull_meV_per_atom": 14, "cohesive_energy_eV_per_atom": 5.61, "band_gap_eV": 0.67, "gap_is_direct": false, "least_direct_gap_eV": 0.83, "density_g_per_cm3": 8.29, "volume_Å3_per_atom": 16.17, "magnetic_order": "antiferromagnetic", "kind_of_order_is_decided_in_this_method": true, "net_moment_μB_per_formula_unit": 0.0, "formation_energy_with_spin_orbit_eV_per_atom": -3.152, "band_gap_with_spin_orbit_eV": 0.65, "dimensions_of_bonding": 3, "is_polar": false, "nearest_neighbours_Å": {"Am–O": 2.16, "Sr–O": 2.54, "Ba–O": 2.67}, "neighbours": {"Ba": "9 O at 2.67 to 3.39 Å [1 more O at 3.52 Å]", "Sr": "8 O at 2.54 to 3.10 Å [4 more O at 3.60 to 3.65 Å]", "Am1 and Am2": "6 O at 2.16 to 2.31 Å [AmO₆ octahedron, angles 87 to 93°]", "O1": "2 Am at 2.21 Å (152° apart), 1 Sr at 2.64 Å and 1 Ba at 2.67 Å", "O2": "2 Am at 2.22 Å (149° apart), 1 Sr at 2.54 Å and 2 Ba at 2.92 and 3.39 Å", "O3": "2 Am at 2.16 and 2.28 Å (157° apart), 2 Ba at 2.68 and 3.04 Å and 1 Sr at 2.90 Å", "O4": "2 Am at 2.18 and 2.31 Å (150° apart), 2 Sr at 2.58 and 3.10 Å and 1 Ba at 2.91 Å"}, "shortest_distances_of_other_pairs_Å": {"Sr–Am": 3.57, "Ba–Am": 3.6}, "lowest_mixture_of_other_formulas": [{"formula": "BaAmO3", "space_group": "R-3c", "share_of_atoms": 0.5, "formation_energy_eV_per_atom": -3.08, "structure_is_by_analogy": true}, {"formula": "Sr2AmO4", "space_group": "Pbam", "share_of_atoms": 0.35, "formation_energy_eV_per_atom": -3.084, "structure_is_by_analogy": true}, {"formula": "AmO2", "space_group": "Fm-3m", "share_of_atoms": 0.15, "formation_energy_eV_per_atom": -3.092}], "energy_above_that_mixture_meV_per_atom": 14}, "structure": {"cell": {"a": 6.115, "b": 8.557, "c": 6.181, "beta": 89.84}, "sites": [["Ba", "2e", 0.0062, 0.25, 0.5311], ["Sr", "2e", 0.4903, 0.25, 0.0383], ["Am", "2a", 0, 0, 0], ["Am", "2d", 0.5, 0, 0.5], ["O", "2e", 0.5762, 0.25, 0.4559], ["O", "2e", 0.9032, 0.25, 0.9921], ["O", "4f", 0.2218, 0.0385, 0.2917], ["O", "4f", 0.2835, 0.0523, 0.7984]], "relaxed_in": "r²SCAN", "before_relaxation": {"source": "a guess, made by putting other elements into another crystal's structure, with its cell estimated from like compounds, by learned potentials and a fit to DFT's volumes", "space_group": "P2_1/m", "cell": {"a": 6.09, "b": 8.661, "c": 6.169, "beta": 90.07}, "sites": [["Ba", "2e", 0.0079, 0.25, 0.5318], ["Sr", "2e", 0.4906, 0.25, 0.0378], ["Am", "2a", 0, 0, 0], ["Am", "2d", 0.5, 0, 0.5], ["O", "2e", 0.5803, 0.25, 0.4522], ["O", "2e", 0.8992, 0.25, 0.9869], ["O", "4f", 0.21, 0.0424, 0.2895], ["O", "4f", 0.2945, 0.0547, 0.7945]]}}, "notes_on_the_results": {"notes": ["Through its 9 O, Ba shares faces with 2 Am, edges with 2 Ba, 3 Sr and 6 Am, and corners with 2 Ba and 5 Sr. Through its 8 O, Sr shares faces with 2 Am, edges with 3 Ba, 2 Sr and 4 Am, and corners with 5 Ba and 2 Am. Through its 6 O, Am1 shares faces with 2 Ba, edges with 2 Ba and 4 Sr, and corners with 6 Am (Am–O–Am 149 to 157°). Through its 6 O, Am2 shares faces with 2 Sr, edges with 4 Ba, and corners with 2 Sr and 6 Am (Am–O–Am 150 to 157°).", "The formation energy is relative to bcc Ba, fcc Sr (ferromagnetic in r²SCAN, unlike the real metal; the moments lower that metal by about 8 meV per Sr atom), distorted double hcp Am (antiferromagnetic in r²SCAN, unlike the real metal) and O₂ molecules.", "The relaxed crystal is itself among the listed phases, one built by analogy with a form of BaSrCe₂O₆.", "The band gap is indirect, from the zone-boundary point k = (0.5, 0, 0.5) to the zone-boundary point k = (0, 0.5, 0). The least direct gap lies at the zone-boundary point k = (0, 0.5, 0). r²SCAN puts the filled 5f levels of americium too high and the empty ones too low, so the real gap may be much wider than r²SCAN's, as it was by 1.5 to 2 eV in our tests of three dioxides. Here k is in the reciprocal axes of the conventional cell."]}, "run_times": {"relaxation_and_ground_state": ["r²SCAN single point (20 atoms, 36 k-points, spin-polarised): 3.0 min on 4 vCPUs (Intel Xeon).", "r²SCAN single point, 35 runs (spin-polarised): from 22 s (20 atoms, 60 k-points, light settings) to 4.2 min (40 atoms, 30 k-points, light settings) on 16 vCPUs (Intel Xeon), summing to 49 min.", "r²SCAN relaxation, 2 runs (spin-polarised): 12 min (20 atoms, 60 k-points, 15 steps) and 14 min (40 atoms, 36 k-points, 11 steps) on 16 vCPUs (Intel Xeon).", "r²SCAN single point with band energies, 3 runs (20 atoms, spin-polarised): from 34 s (36 k-points, bands at 14 k-points) to 3.9 min (108 k-points, bands at 225 k-points) on 16 vCPUs (Intel Xeon), summing to 5.9 min.", "r²SCAN+SOC single point with band energies (20 atoms, 36 k-points, bands at 14 k-points): 6.2 min on 16 vCPUs (Intel Xeon).", "Together these used 23 vCPU-hours."]}}